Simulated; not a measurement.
{"formula": "C13H13N3O5", "space_group": "P-1", "property": "band gap", "method": {"name": "HSE06, without phonons or spin–orbit coupling, but for the values that name the coupling", "program": "dft", "known_error": ""}, "notes": ["HSE06's band edges were sought on its k-mesh, at points where the ground state's bands lie at or near their edges, and where its own levels pointed to a narrower gap. So a place that symmetry doesn't fix is usually taken from those bands, and is only rough.", "Coordinates of k are in the reciprocal axes of the conventional cell."], "structure": {"cell": {"a": 7.018, "b": 8.448, "c": 11, "alpha": 75.68, "beta": 87.18, "gamma": 82.87}, "sites": [["C", "2i", 0.1034, 0.0058, 0.287], ["C", "2i", 0.1153, 0.0404, 0.1551], ["C", "2i", 0.1382, 0.1254, 0.3492], ["C", "2i", 0.1594, 0.1913, 0.0872], ["C", "2i", 0.179, 0.2778, 0.2804], ["C", "2i", 0.1904, 0.3133, 0.1487], ["C", "2i", 0.2878, 0.5844, 0.5887], ["C", "2i", 0.298, 0.6498, 0.9059], ["C", "2i", 0.3057, 0.6818, 0.7727], ["C", "2i", 0.3357, 0.7728, 0.9636], ["C", "2i", 0.3453, 0.8347, 0.7009], ["C", "2i", 0.373, 0.9251, 0.8928], ["C", "2i", 0.3775, 0.9533, 0.7627], ["H", "2i", 0.0333, 0.7879, 0.3007], ["H", "2i", 0.0912, 0.6155, 0.1696], ["H", "2i", 0.0849, 0.9477, 0.1083], ["H", "2i", 0.1201, 0.3875, 0.783], ["H", "2i", 0.1307, 0.0973, 0.4508], ["H", "2i", 0.1643, 0.2204, 0.9857], ["H", "2i", 0.2048, 0.3718, 0.3272], ["H", "2i", 0.179, 0.6819, 0.5433], ["H", "2i", 0.2652, 0.4676, 0.57], ["H", "2i", 0.3395, 0.7455, 0.065], ["H", "2i", 0.3548, 0.8625, 0.5997], ["H", "2i", 0.3985, 1.0228, 0.935], ["H", "2i", 0.4302, 0.616, 0.5548], ["O", "2i", 0.0123, 0.3229, 0.7913], ["O", "2i", 0.0565, 0.8618, 0.3556], ["O", "2i", 0.2731, 0.5582, 0.7224], ["O", "2i", 0.4115, 0.1412, 0.5735], ["O", "2i", 0.4651, 0.2128, 0.7437], ["N", "2i", 0.2277, 0.4707, 0.0862], ["N", "2i", 0.2591, 0.4929, 0.9687], ["N", "2i", 0.421, 0.1128, 0.6886]], "relaxed_in": "r²SCAN+rVV10", "starting_structure": "a measured one from the Crystallography Open Database"}, "values": {"band_gap_eV": 2.06, "gap_type": "indirect, but nearly direct", "valence_top_at": "zone-boundary point k = (0.5, 0.5, 0.5)", "conduction_bottom_at": "near k = (0.17, 0, 0.5)", "least_direct_gap_eV": 2.07, "least_direct_gap_at": "zone-boundary point k = (0.5, 0, 0)", "band_gap_with_spin_orbit_eV": 2.06}, "ground_state": {"method": "r²SCAN+rVV10", "program": "dft", "energy_above_hull_meV_per_atom": 358, "band_gap_eV": 1.45, "magnetic_order": "none"}, "notes_on_the_results": {"notes": ["Spin–orbit coupling doesn't change the gap in r²SCAN on this structure, and so is taken not to change HSE06's.", "The remaining notes are on the crystal's structure and ground state.", "Its volume ends 6% smaller than in the measured structure from which it began. The calculation leaves out thermal and zero-point expansion."]}, "run_times": {"this_property": ["HSE06 single point with band energies (68 atoms, 18 k-points, bands at 7 k-points): 34 s on 32 vCPUs (AMD EPYC).", "r²SCAN single point, 2 runs (68 atoms): 7 s (18 k-points) and 21 s (72 k-points) on 16 vCPUs (AMD EPYC).", "r²SCAN single point with band energies, 3 runs (68 atoms, 18 k-points): from 11 s (bands at 15 k-points) to 50 s (bands at 96 k-points) on 16 vCPUs, summing to 79 s.", "r²SCAN+SOC single point with band energies (68 atoms, 18 k-points, with a search for the band edges over many further k-points): 29 s on 16 vCPUs (AMD EPYC).", "Together these used 54 vCPU-minutes.", "Of these, the runs added for a study of the band edges with spin–orbit coupling (methods run: r²SCAN, r²SCAN+SOC) used 36 vCPU-minutes.", "A calculation may also rest on runs that weren't added for it."]}}